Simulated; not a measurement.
{"formula": "Li8N2Te", "space_group": "I4_1md", "property": "point defect", "of": {"defect": "N vacancy"}, "method": {"name": "HSE06 supercell at one k-point, with the atoms held where r²SCAN left them after a search in PBEsol, and corrected for its size", "program": "VASP 6.6.1, with our DFT code for the band gap and the permittivities, and pydefect 0.10.1 for the correction", "known_error": "Seven anion vacancies' levels were 0.5 eV from measured ones on average."}, "notes": ["Charges from +3 to −3 were calculated, in a supercell of 88 atoms whose images lie 10.1 Å apart. There, at one mean-value k-point, away from Γ, VASP relaxed 17 defect structures with PBEsol, and then, with r²SCAN, the best at each charge that the defect held. A relaxation stops, often at its first step in the second functional, once it is predicted to gain under 4 meV more in the first or 8 meV in the second, and that gain is counted. One that runs out of steps may have up to 50 meV left. The size correction (after Kumagai and Oba) uses a static permittivity of 14.9 to 15.2 by axis.", "The remaining notes are on the crystal's structure and ground state.", "The gap in r²SCAN is typically 20 to 30% too narrow, by our tests."], "caution": "Some of these results are doubtful; see the notes after them.", "values": {"host_band_gap_eV": 3.39, "stable_charges": [3, 2, 1, 0], "transition_levels": [{"charges": "+3/+2", "above_valence_band_eV": 0.08, "below_conduction_band_eV": 3.31}, {"charges": "+2/+1", "above_valence_band_eV": 0.85, "below_conduction_band_eV": 2.53}, {"charges": "+1/0", "above_valence_band_eV": 2.9, "below_conduction_band_eV": 0.49}]}, "structure": {"cell": {"a": 7.167, "c": 10.191}, "sites": [["Li", "4a", 0, 0, 0], ["Li", "4a", 0, 0, 0.4178], ["Li", "8b", 0, 0.1542, 0.1845], ["Li", "16c", 0.1861, 0.2456, 0.5476], ["N", "8b", 0, 0.269, 0.3759], ["Te", "4a", 0, 0, 0.7296]], "relaxed_in": "r²SCAN", "starting_structure": "a calculated one from the Materials Project"}, "ground_state": {"method": "r²SCAN", "program": "our DFT code", "energy_above_hull_meV_per_atom": 0, "magnetic_order": "none"}, "notes_on_the_results": {"notes": ["VASP then ran HSE06 on six of the defect's structures and on the perfect cell, with the atoms held. Those are the states that were stable in r²SCAN or might become so, and the hybrid hasn't tested any other charge. The valence-band top is the perfect cell's highest level, moved by r²SCAN's step from its k-point to the true top, and the gap of 3.4 eV is HSE06's by our DFT code. These values leave out spin–orbit coupling, which narrows the ground state's gap by 0.04 eV.", "As the Fermi level rises through the gap, the defect's charge goes from +3 to +2, then +1, then 0. (+3/+2) lies 0.08 eV above the valence-band top and 3.31 eV below the conduction-band bottom. (+2/+1) lies 0.85 eV above the valence-band top and 2.53 eV below the conduction-band bottom. (+1/0) lies 2.90 eV above the valence-band top and 0.49 eV below the conduction-band bottom. No negative state was found to be stable in the gap (though the crossing (0/−1) lies only 0.01 eV inside the conduction band).", "Counting from the valence-band top, the study from r²SCAN's energies, in the same gap, has (+3/+2) at 0.14 eV; (+2/+1) at 0.98 eV; (+1/0) at 2.91 eV.", "At a charge of +3, its 9 nearest Li (at first 1.97 to 2.21 Å away) move by 0.3 to 0.8 Å outwards. At a charge of +2, with one unpaired electron, its 9 nearest Li (at first 1.97 to 2.21 Å away) move by 0.2 to 0.8 Å outwards. At a charge of +1, its 9 nearest Li (at first 1.97 to 2.21 Å away) move by 0.1 to 0.7 Å outwards. At a charge of 0, with one unpaired electron and 51% of the atoms' spin on five Li, its 9 nearest Li (at first 1.97 to 2.21 Å away) move by up to 0.8 Å outwards and 0.1 Å inwards.", "That near the valence-band top, and at so high a charge, (+3/+2) may not lie in the gap at all, given the error of the correction for the cell's size.", "In the study in r²SCAN, the last hole at a charge of +3 is bound hardly more deeply, if at all, than one that traps itself in the perfect crystal, which gains perhaps 0.24 eV with its self-interaction avoided. So it may belong or pass to the host, and that charge may not be stable. HSE06 often makes so wide a gap too narrow, by a few tenths of an eV or, in the widest, by over 2 eV, so levels may lie further from one edge or both than is given, and one just inside the true gap may be missed."]}, "run_times": {"this_property": ["Our DFT code, r²SCAN single point (22 atoms, 75 k-points): 12 s on 4 vCPUs (AMD EPYC).", "Our DFT code, HSE06 single point with band energies (22 atoms, 75 k-points, bands at 4 k-points): 1.8 min on 16 vCPUs (AMD EPYC).", "Our DFT code, r²SCAN single point with band energies (22 atoms, 75 k-points, bands at 4 k-points): 11 s on 4 vCPUs (AMD EPYC).", "Our DFT code, r²SCAN DFPT Γ-point phonons, permittivity and Born charges with their ground state (22 atoms, 75 k-points, further k-points of its own for the field's response): 39 s on 16 vCPUs (AMD EPYC).", "pydefect, finite-size charge corrections, 25 runs: 2 to 3 s each on 4 vCPUs, summing to 61 s.", "Its runs, timed or not, include those on the perfect crystal, and the semilocal search for the defect's structures."]}}